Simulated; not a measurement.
{"material": "amorphous ZnSnO₃", "defect": "interstitial B", "method": "These results are calculated by density functional theory, in the hybrid HSE06 unless a key names another functional. The film is modelled by 6 periodic cells, with no surface, which were chosen from 8 for a low energy and a wide gap. First the learned potential PET-MAD-S 1.6 quenched them from the melt at about 60 K/ps, with springs to keep hot anions from pairing. r²SCAN then aged each by keeping whichever of over 100 local disturbances lowered it, and r²SCAN+rVV10 relaxed it to zero stress. Plain r²SCAN then relaxed its atoms once more. Each site is a random hollow of a cell. The film only relaxes about the defect, and isn't melted or annealed with it, so an impurity that was there during growth may be bonded otherwise. The search can move the defect by a bond or more, and to another place at each charge. Our plane-wave PAW DFT code relaxed each charge at fixed volume and spin, first in r²SCAN (500 eV) from distorted starts and from the neighbouring charges' structures, and then in HSE06 (450 eV) from the best of those, at the k-point (¼, ¼, ¼), with Γ too for the band edges. Spin–orbit coupling and zero-point motion are left out. Charged cells have Kumagai and Oba's correction, and vertical levels that of Gake et al., both in our own code, with the film's dielectric constants from perturbation theory in r²SCAN, at Γ in one to three of its cells.", "known_error": "In our tests, mostly on vacancies, H and main-group guests in oxides and nitrides, a site's thermodynamic level in HSE06 moved by 0.05 eV in VASP at the same structures (root mean square), by 0.2 in a cell four times as large, and by 0.2 with 60% more starts, which moved a mean of six sites by 0.1. Most hardly moved, and a few by 1 eV or more. Those starts moved HSE06's vertical levels by 0.4 eV, and formation energies in both HSE06 and r²SCAN by 0.2, apart from two sites in Si₃N₄. Where we compared them, HSE06's gaps of such cells lay from about 1.5 eV under measured ones (SiO₂ and AlN) to about 1 over (Nb₂O₅), so whether a level near an edge is in a real film's gap isn't settled.", "check_against_measurements": "In HSE06, eleven vertical levels in amorphous oxides were 0.9 eV from measured absorption, photoemission and detrapping energies (root mean square), which misses our bar of 0.6, though an absorption also has the attraction that these leave out. The error in a change was 1.2 eV, against 2.1 for predicting none. HSE06's thermodynamic levels in two silicate glasses failed against redox potentials in melts: under 80% of pairs were in order, and changes were worse than predicting none. A melt compensates each charge and these cells don't, and the errors follow the defect's charge, by about 1 eV for each unit.", "warnings": [], "definitions": "A level is the Fermi level at which two relaxed charges are equal in energy, whatever barrier lies between them. A vertical level keeps the atoms of its first charge, and has no attraction between electron and hole. Each method's edges are its own highest filled and lowest empty levels of the same cell with nothing added. They can be tail states, and they and the film's own traps can lie on the miscoordinated atoms that a fast quench leaves. U is the level at which a charge gains an electron less that at which it loses one. It is given only at sites where every carrier is on or beside the defect, and the spin on the B changes in both steps with no bond between anions made or broken, so its mean needn't be the difference of the mean levels. A carrier counts as spread if under about half of it lies in a sphere of 15 atoms' volume. So small a cell can't hold a shallow, hydrogen-like state. A state with no unpaired electron is spin-restricted. Each method has its own state of each charge, which is the lowest that it found, except that one with a spread carrier has to be 0.7 eV lower to count, and one with a carrier trapped elsewhere 0.5 eV. Charges that weren't tried can be lower, as the film itself can trap further carriers. A bond is any contact within 0.45 Å of the covalent radii's sum that no third atom bridges at over 80°. Formation energies have the Fermi level at the method's own valence edge, and exchange atoms with α-rhombohedral B. They leave out what the glass itself gained, where undoing the defect shows a gain. If the B held all the change, its formal valence would be the charge.", "charges_tried": ["+3", "+2", "+1"], "sites": 6, "levels": [{"charges": "+3/+2", "above_valence_edge_in_hse06_ev": {"mean": 2.73, "standard_deviation": 0.36, "sites": 2}, "below_conduction_edge_in_hse06_ev": {"mean": -0.15, "standard_deviation": 0.25, "sites": 2}, "above_valence_edge_by_site_in_hse06_ev": [null, null, 2.48, null, null, 2.98], "above_valence_edge_in_r2scan_ev": {"mean": 1.41, "standard_deviation": 0.3, "sites": 2}, "notes_on_hse06": ["At 4 of the 6 sites there is no value, as a carrier is spread over the cell at charge +2.", "At 2 of the 6 sites a carrier lies mainly on the film's atoms beyond the defect's first neighbours at charge +2, in a trap that the film has anyway or that the defect made.", "At 1 of the 6 sites it lies above the conduction edge, so charge +2 is at best metastable."]}, {"charges": "+2/+1", "above_valence_edge_in_hse06_ev": {"mean": 1.71, "standard_deviation": 0.21, "sites": 2}, "below_conduction_edge_in_hse06_ev": {"mean": 0.88, "standard_deviation": 0.32, "sites": 2}, "above_valence_edge_by_site_in_hse06_ev": [null, null, 1.86, null, null, 1.56], "above_valence_edge_in_r2scan_ev": {"mean": 0.8, "standard_deviation": 0.29, "sites": 2}, "notes_on_hse06": ["At 3 of the 6 sites there is no value, as a carrier is spread over the cell at charge +2 and +1.", "At 2 of the 6 sites a carrier lies mainly on the film's atoms beyond the defect's first neighbours at charge +2 and +1, in a trap that the film has anyway or that the defect made.", "At 1 of the 6 sites there is no value, as a carrier is spread over the cell at charge +2."]}, {"charges": "+3/+1", "above_valence_edge_in_hse06_ev": {"mean": 2.18, "standard_deviation": 0.08, "sites": 3}, "below_conduction_edge_in_hse06_ev": {"mean": 0.35, "standard_deviation": 0.03, "sites": 3}, "above_valence_edge_by_site_in_hse06_ev": [null, null, 2.17, null, 2.11, 2.27], "above_valence_edge_in_r2scan_ev": {"mean": 1.17, "standard_deviation": 0.11, "sites": 3}, "notes_on_hse06": ["At 3 of the 6 sites there is no value, as a carrier is spread over the cell at charge +1.", "At 3 of the 6 sites a carrier lies mainly on the film's atoms beyond the defect's first neighbours at charge +1, in a trap that the film has anyway or that the defect made."]}], "states_in_hse06": [{"charge": "+3", "sites_where_it_is_the_lowest_of_the_charges_tried_somewhere_in_the_gap": 6, "sites_by_unpaired_electrons": {"0": 6}, "bonds_of_the_added_B": {"O": {"mean_number": 3.5, "mean_length_angstrom": 1.44}}, "formation_energy_in_r2scan_ev": {"mean": -6.71, "standard_deviation": 0.55, "sites": 6}}, {"charge": "+2", "sites_by_where_its_carriers_lie": {"some spread over the cell": 4, "some trapped elsewhere in the film": 2}, "sites_where_it_is_the_lowest_of_the_charges_tried_somewhere_in_the_gap": 0, "sites_by_unpaired_electrons": {"1": 2}, "sites_by_element_with_most_spin": {"Sn": 2}, "spin_on_the_added_B_where_the_state_has_unpaired_electrons": {"mean": 0.0, "standard_deviation": 0.0, "sites": 2}, "bonds_of_the_added_B": {"O": {"mean_number": 3.0, "mean_length_angstrom": 1.38}}, "formation_energy_in_r2scan_ev": {"mean": -4.68, "standard_deviation": 0.13, "sites": 2}}, {"charge": "+1", "sites_by_where_its_carriers_lie": {"some spread over the cell": 3, "some trapped elsewhere in the film": 3}, "sites_where_it_is_the_lowest_of_the_charges_tried_somewhere_in_the_gap": 3, "sites_by_unpaired_electrons": {"0": 3}, "bonds_of_the_added_B": {"O": {"mean_number": 3.0, "mean_length_angstrom": 1.38}}, "formation_energy_in_r2scan_ev": {"mean": -4.16, "standard_deviation": 0.56, "sites": 3}}], "film": {"cells": 6, "atoms_in_a_cell": {"O": 63, "Sn": 21, "Zn": 21}, "atoms_of_all_its_cells_by_number_of_bonds_in_r2scan": {"O": {"2": 3, "3": 251, "4": 124}, "Sn": {"4": 1, "5": 35, "6": 90}, "Zn": {"3": 5, "4": 87, "5": 31, "6": 3}}, "density_in_r2scan_rvv10_g_per_cm3": 6.31, "static_dielectric_constant_in_r2scan": 15.21, "electronic_dielectric_constant_in_r2scan": 4.31, "gap_in_hse06_ev": 2.5, "gap_in_r2scan_ev": 1.29, "cells_found_to_trap_one_hole_stably_with_nothing_added_in_hse06": "6 of 6", "level_of_that_hole_above_valence_edge_in_hse06_ev": {"mean": 0.72, "standard_deviation": 0.16, "sites": 6}, "cells_found_to_trap_one_electron_stably_with_nothing_added_in_hse06": "0 of 6"}, "run_times": ["a batch of r²SCAN relaxations in our DFT code, 128 runs (105 to 106 atoms): 14 to 1,264 s each on 16 vCPUs (AMD EPYC, Intel Xeon).", "a batch of r²SCAN single points in our DFT code, 6 runs (105 atoms): 11 to 14 s each on 16 vCPUs (AMD EPYC).", "a batch of HSE06 relaxations in our DFT code, 37 runs (105 to 106 atoms): 92 to 981 s each on 16 vCPUs (AMD EPYC, Intel Xeon).", "a batch of HSE06 single points in our DFT code, 6 runs (105 atoms): 33 to 40 s each on 16 vCPUs (AMD EPYC)."]}